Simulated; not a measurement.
{"material": "Au(111) on Sr-ended SrZrO₃(010) (orthorhombic perovskite structure)", "family": "metal films on oxides and halides", "design": {"metal": "Au(111)", "substrate": "SrZrO3(010):Sr"}, "interface": "Au(111) on Sr-ended SrZrO₃(010) (orthorhombic perovskite structure)", "metal_structure": "fcc", "model": "A clean film on a clean face, at 0 K. It is strained to a common cell with at least six of its atoms to a layer, and never to a smaller one or a multiple of that, even where the two lattices match, so it usually meets the face at many different sites. The work of adhesion is the work to part them, or twice the metal's surface energy if that is less. The contact angle follows from it by the Young–Dupré equation.", "method": "r²SCAN+rVV10 with PAW at 450 eV, in the DFT code. The learned potential PET-MAD searched for the face's reconstruction and the film's placing, and DFT relaxed the lowest that it found, with the ceramic's lower half held and the film's outer layers rigid. There is no dipole correction. Each material's crystal and surface energy, and an insulator's band edges, were calculated once beforehand, and aren't among this design's timed runs.", "check_against_measurements": {"summary": "The work of adhesion was compared with published wetting, mostly read at second hand (Harding 1970, Ogino 1973, Li 1992, Gladkikh 2015, and others). Nearly all is of liquid drops, whose works were divided by 0.78, the median ratio of the liquids' measured tensions to the calculated surface energies. On 46 pairs, changes were 0.73 J/m² off, against 0.84 for predicting none, but changes of substrate alone were no better than predicting none, and Fe, Co and Ni on silica came out about 1 J/m² too low. So the least change is supported only for a change of metal. A single contact angle, fitted to all pairs, does better, at 0.60. Pairs that reacted in the laboratory were left out, though some are allowed here, such as Ti on MgO. The angle was not scored, and the height and the barrier are unchecked. Three pairs that were found later, on Y₂O₃ and BaTiO₃, were missed by 0.4 to 0.6 J/m², and leave those figures nearly as they are. Only 16 of the listed crystals were compared, so the rest are unchecked, as are films of Sb, Bi and compounds.", "properties": {"work of adhesion": {"bar": "missed, with an error in a change of 0.73 J/m² where at most 0.45 was allowed, and 73% of signs right where 80% were needed", "least_change_taken_as_resolved": "0.8 J/m²"}}, "failed": {"a work of adhesion's change between two substrates": "an error in a change of 0.68 J/m², against a bar of 0.45 and 0.60 for predicting no change"}}, "warnings": ["This face's ending names its highest atoms, or an ionic crystal's highest cation, which needn't make up its whole outer plane."], "work_of_adhesion_J_per_m2": 0.8, "work_to_part_J_per_m2": 0.8, "work_to_part_before_sides_relax_J_per_m2": 0.89, "work_to_part_by_PET_MAD_J_per_m2": 0.54, "given_back_as_sides_relax_J_per_m2": {"film": 0.06, "ceramic": 0.03}, "contact_angle_degrees": 110, "metal_surface_energy_J_per_m2": 1.22, "ceramic_surface_energy_mean_of_both_faces_J_per_m2": 1.45, "first_layer_above_highest_ceramic_atom_angstrom": 2.7, "first_layer_to_nearest_ceramic_atom": {"Au–Sr": {"least_angstrom": 3.1, "mean_angstrom": 3.32, "film_atoms": 14, "film_atoms_near_the_least": 12, "near_means_within_angstrom": 0.35}, "Au–O": {"least_angstrom": 2.46, "mean_angstrom": 3.22, "film_atoms": 14, "film_atoms_near_the_least": 4, "near_means_within_angstrom": 0.35}, "Au–Zr": {"least_angstrom": 4.5, "mean_angstrom": 5.0, "film_atoms": 14, "film_atoms_near_the_least": 5, "near_means_within_angstrom": 0.35}}, "in_the_top_angstrom_of_a_cell_of_the_bare_face": "2 O and 2 Sr", "area_angstrom2": 100.9, "film_principal_strains": [0.0371, -0.0451], "angle_as_laid_between_film_shortest_in_plane_bond_and_face_shortest_repeat_degrees": 0.0, "k_mesh": [5, 2, 1], "electron_barrier_with_HSE06_edges_eV": 3.19, "ceramic_HSE06_gap_on_its_mesh_eV": 5.34, "barrier_range_over_the_middle_atoms_eV": 0.58, "barrier_definition": "The bulk's HSE06 conduction edge, lined up on the electrostatic potential at the slab's middle atoms, less the slab's r²SCAN+rVV10 Fermi level. The range is the span of those atoms' line-ups. That span is between single sites of a thin, relaxed slab, and isn't the mean's error. In 173 test designs the innermost atoms alone moved the mean by at most about 0.25 eV.", "bulk_HSE06_and_r2SCAN_edges_seconds_on_16_CPUs": 61, "crystals": ["SrZrO₃ is indexed in Pnma, with a = 5.824 Å, b = 8.187 Å, c = 5.776 Å, as DFT relaxed it. It started from the Crystallography Open Database's entry 1528398, which PET-MAD relaxed first."], "structure_relaxed_by_PET_MAD": {"cell_angstrom": [[5.776, 0.0, 0.0], [0.0, 17.473, 0.0], [0.0, 0.0, 27.638]], "elements": ["Sr", "Sr", "Sr", "Sr", "Sr", "Sr", "O", "O", "O", "O", "O", "O", "O", "O", "O", "O", "O", "O", "Zr", "Zr", "Zr", "Zr", "Zr", "Zr", "O", "O", "O", "O", "O", "O", "Sr", "Sr", "Sr", "Sr", "Sr", "Sr", "O", "O", "O", "O", "O", "O", "O", "O", "O", "O", "O", "O", "Zr", "Zr", "Zr", "Zr", "Zr", "Zr", "O", "O", "O", "O", "O", "O", "Au", "Au", "Au", "Au", "Au", "Au", "Au", "Au", "Au", "Au", "Au", "Au", "Au", "Au", "Au", "Au", "Au", "Au", "Au", "Au", "Au", "Au", "Au", "Au", "Au", "Au", "Au", "Au", "Au", "Au", "Au", "Au", "Au", "Au", "Au", "Au", "Au", "Au", "Au", "Au", "Au", "Au", "Au", "Au", "Au", "Au", "Au", "Au", "Au", "Au", "Au", "Au", "Au", "Au", "Au", "Au"], "positions_angstrom": [[2.963, 17.262, 11.783], [2.968, 5.611, 11.784], [2.97, 11.432, 11.796], [5.697, 14.325, 11.802], [5.692, 2.698, 11.778], [5.694, 8.528, 11.794], [3.27, 14.734, 11.854], [3.261, 3.062, 11.866], [3.276, 8.888, 11.847], [5.396, 11.787, 11.85], [5.386, 0.176, 11.855], [5.408, 5.958, 11.87], [1.727, 12.822, 10.117], [1.724, 1.173, 10.105], [1.726, 6.993, 10.109], [1.155, 15.732, 10.117], [1.164, 4.084, 10.104], [1.163, 9.906, 10.11], [2.881, 14.544, 9.886], [2.88, 2.893, 9.881], [2.883, 8.72, 9.881], [0.001, 17.452, 9.882], [0.008, 5.807, 9.882], [0.006, 11.629, 9.88], [4.064, 16.284, 9.541], [4.068, 4.63, 9.553], [4.071, 10.452, 9.536], [4.594, 13.368, 9.552], [4.593, 1.722, 9.544], [4.599, 7.538, 9.552], [2.927, 11.829, 7.75], [2.927, 0.181, 7.75], [2.927, 6.005, 7.75], [5.737, 14.741, 7.75], [5.737, 3.093, 7.75], [5.737, 8.917, 7.75], [2.453, 14.451, 7.75], [2.453, 2.802, 7.75], [2.453, 8.626, 7.75], [0.435, 17.363, 7.75], [0.435, 5.714, 7.75], [0.435, 11.539, 7.75], [4.432, 13.195, 6.087], [4.432, 1.547, 6.087], [4.432, 7.371, 6.087], [4.231, 16.108, 6.086], [4.231, 4.459, 6.086], [4.231, 10.283, 6.086], [0.062, 0.031, 5.811], [0.062, 5.855, 5.811], [0.062, 11.68, 5.811], [2.826, 14.592, 5.811], [2.826, 2.943, 5.811], [2.826, 8.767, 5.811], [1.296, 15.87, 5.501], [1.296, 4.221, 5.501], [1.296, 10.045, 5.501], [1.592, 12.957, 5.5], [1.592, 1.309, 5.5], [1.592, 7.133, 5.5], [3.967, 8.015, 14.855], [6.869, 8.011, 14.91], [5.627, 10.509, 14.833], [4.418, 13.005, 14.894], [8.504, 10.5, 14.938], [7.304, 13.007, 14.877], [6.098, 15.515, 14.912], [4.853, 18.001, 14.781], [8.97, 15.499, 14.812], [7.729, 18.011, 14.896], [6.486, 20.51, 14.909], [5.244, 5.528, 14.7], [9.35, 20.498, 14.715], [8.118, 5.525, 14.944], [3.807, 6.379, 17.317], [6.663, 6.351, 17.346], [5.437, 8.872, 17.328], [4.215, 11.372, 17.342], [8.328, 8.857, 17.369], [7.094, 11.367, 17.356], [5.874, 13.874, 17.353], [4.639, 16.382, 17.31], [8.765, 13.877, 17.336], [7.547, 16.372, 17.348], [6.285, 18.858, 17.345], [5.023, 21.365, 17.268], [9.2, 18.884, 17.285], [7.935, 21.341, 17.349], [3.639, 4.73, 19.77], [6.527, 4.73, 19.77], [5.289, 7.226, 19.77], [4.051, 9.722, 19.77], [8.177, 7.226, 19.77], [6.94, 9.722, 19.77], [5.702, 12.218, 19.77], [4.464, 14.714, 19.77], [8.59, 12.218, 19.77], [7.352, 14.714, 19.77], [6.114, 17.211, 19.77], [4.877, 19.707, 19.77], [9.002, 17.211, 19.77], [7.765, 19.707, 19.77], [3.914, 8.058, 22.138], [6.802, 8.058, 22.138], [5.564, 10.554, 22.138], [4.326, 13.05, 22.138], [8.452, 10.554, 22.138], [7.214, 13.05, 22.138], [5.977, 15.546, 22.138], [4.739, 18.043, 22.138], [8.865, 15.546, 22.138], [7.627, 18.043, 22.138], [6.389, 20.539, 22.138], [5.152, 5.562, 22.138], [9.277, 20.539, 22.138], [8.04, 5.562, 22.138]]}, "structure_relaxed_by_DFT": {"cell_angstrom": [[5.776, 0.0, 0.0], [0.0, 17.473, 0.0], [0.0, 0.0, 27.638]], "elements": ["Sr", "Sr", "Sr", "Sr", "Sr", "Sr", "O", "O", "O", "O", "O", "O", "O", "O", "O", "O", "O", "O", "Zr", "Zr", "Zr", "Zr", "Zr", "Zr", "O", "O", "O", "O", "O", "O", "Sr", "Sr", "Sr", "Sr", "Sr", "Sr", "O", "O", "O", "O", "O", "O", "O", "O", "O", "O", "O", "O", "Zr", "Zr", "Zr", "Zr", "Zr", "Zr", "O", "O", "O", "O", "O", "O", "Au", "Au", "Au", "Au", "Au", "Au", "Au", "Au", "Au", "Au", "Au", "Au", "Au", "Au", "Au", "Au", "Au", "Au", "Au", "Au", "Au", "Au", "Au", "Au", "Au", "Au", "Au", "Au", "Au", "Au", "Au", "Au", "Au", "Au", "Au", "Au", "Au", "Au", "Au", "Au", "Au", "Au", "Au", "Au", "Au", "Au", "Au", "Au", "Au", "Au", "Au", "Au", "Au", "Au", "Au", "Au"], "positions_angstrom": [[2.935, 17.275, 11.694], [2.949, 5.652, 11.687], [2.959, 11.42, 11.731], [5.715, 14.316, 11.741], [5.731, 2.713, 11.679], [5.718, 8.543, 11.704], [3.284, 14.754, 11.848], [3.277, 3.061, 11.868], [3.285, 8.827, 11.83], [5.385, 11.75, 11.836], [5.362, 0.196, 11.849], [5.411, 5.908, 11.873], [1.692, 12.861, 10.124], [1.67, 1.231, 10.101], [1.671, 7.04, 10.091], [1.188, 15.775, 10.121], [1.22, 4.136, 10.088], [1.209, 9.948, 10.099], [2.883, 14.547, 9.863], [2.887, 2.897, 9.839], [2.885, 8.725, 9.848], [-0.006, 17.451, 9.854], [0.011, 5.81, 9.834], [0.008, 11.632, 9.853], [4.082, 16.27, 9.532], [4.103, 4.6, 9.542], [4.101, 10.422, 9.533], [4.571, 13.349, 9.556], [4.562, 1.699, 9.528], [4.565, 7.495, 9.547], [2.927, 11.829, 7.75], [2.927, 0.181, 7.75], [2.927, 6.005, 7.75], [5.737, 14.741, 7.75], [5.737, 3.093, 7.75], [5.737, 8.917, 7.75], [2.453, 14.451, 7.75], [2.453, 2.802, 7.75], [2.453, 8.626, 7.75], [0.435, 17.363, 7.75], [0.435, 5.714, 7.75], [0.435, 11.539, 7.75], [4.432, 13.195, 6.087], [4.432, 1.547, 6.087], [4.432, 7.371, 6.087], [4.231, 16.108, 6.086], [4.231, 4.459, 6.086], [4.231, 10.283, 6.086], [0.062, 0.031, 5.811], [0.062, 5.855, 5.811], [0.062, 11.68, 5.811], [2.826, 14.592, 5.811], [2.826, 2.943, 5.811], [2.826, 8.767, 5.811], [1.296, 15.87, 5.501], [1.296, 4.221, 5.501], [1.296, 10.045, 5.501], [1.592, 12.957, 5.5], [1.592, 1.309, 5.5], [1.592, 7.133, 5.5], [3.961, 8.012, 14.542], [6.88, 8.005, 14.664], [5.647, 10.496, 14.536], [4.439, 12.98, 14.643], [8.516, 10.496, 14.722], [7.319, 12.991, 14.621], [6.147, 15.505, 14.676], [4.906, 17.982, 14.415], [9.004, 15.464, 14.488], [7.762, 17.994, 14.656], [6.506, 20.506, 14.683], [5.285, 5.534, 14.297], [9.342, 20.477, 14.312], [8.14, 5.514, 14.73], [3.822, 6.392, 16.975], [6.645, 6.338, 17.014], [5.423, 8.868, 16.982], [4.22, 11.371, 17.022], [8.326, 8.848, 17.044], [7.079, 11.364, 17.032], [5.875, 13.879, 17.027], [4.636, 16.399, 16.95], [8.773, 13.888, 17.0], [7.562, 16.379, 17.025], [6.285, 18.858, 17.014], [4.989, 21.379, 16.884], [9.234, 18.908, 16.908], [7.932, 21.331, 17.034], [3.622, 4.722, 19.359], [6.51, 4.722, 19.359], [5.272, 7.219, 19.359], [4.034, 9.715, 19.359], [8.16, 7.219, 19.359], [6.922, 9.715, 19.359], [5.685, 12.211, 19.359], [4.447, 14.707, 19.359], [8.573, 12.211, 19.359], [7.335, 14.707, 19.359], [6.097, 17.203, 19.359], [4.86, 19.699, 19.359], [8.985, 17.203, 19.359], [7.748, 19.699, 19.359], [3.897, 8.051, 21.726], [6.785, 8.051, 21.726], [5.547, 10.547, 21.726], [4.309, 13.043, 21.726], [8.435, 10.547, 21.726], [7.197, 13.043, 21.726], [5.96, 15.539, 21.726], [4.722, 18.035, 21.726], [8.848, 15.539, 21.726], [7.61, 18.035, 21.726], [6.372, 20.531, 21.726], [5.135, 5.554, 21.726], [9.26, 20.531, 21.726], [8.023, 5.554, 21.726]]}, "run_times": ["search of a film's placings with PET-MAD (116 atoms): 91 s on 16 vCPUs (AMD EPYC).", "r²SCAN+rVV10 relaxation of a slab, 5 runs (56 to 116 atoms): 61 to 1,317 s each on 16 vCPUs (AMD EPYC, Intel Xeon).", "r²SCAN+rVV10 levels of a slab (116 atoms): 142 s on 16 vCPUs (AMD EPYC)."]}